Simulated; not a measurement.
{"material": "amorphous Ge₄₈S₃₇Se₁₅", "family": "infrared chalcogenide glasses", "design": {"base": "Ge", "second": "S", "second_percent": 37, "third": "Se", "third_percent": 15, "fourth": null, "fourth_percent": 0}, "nominal_atomic_percent": {"Ge": 48.0, "S": 37.0, "Se": 15.0}, "method": "One cell of this glass, which learned potentials quenched from the melt and DFT then relaxed. One cell's values scatter about the glass's. The melts were cooled under a load, which was chosen to bring six trial glasses near their measured densities. So fast a quench leaves more disorder than a real glass has, and the composition may really crystallise or unmix. VASP then calculated the cells in r²SCAN+rVV10 at one k-point, without spin. A cell counts as relaxed if no force is over 0.15 eV/Å. A learned potential proposes how the ions follow a strain or a field, and directions in which it slides are pinned. That can leave one cell's modulus a fifth too high. The moduli are Voigt's averages, an upper bound. Neighbours are counted within 0.4 Å of the sum of their covalent radii but not across four-membered rings, and their means are over the atoms. The mean bond length averages each kind of bond's median. The formation energy is from the elements' crystals and molecules, whose runs had their own cutoff and k-meshes, with no correction. The electrons' responses are plain r²SCAN's. The spectrum is of independent electrons on a finer mesh, with the empty bands raised by HSE06's shift. Tauc's line is fitted where α is 100,000 to 400,000 per cm. The index is at 1550 nm, from that spectrum alone. The index leaves out the defects' absorption, below the Tauc gap or under 0.25 eV in r²SCAN. A nearly gapless cell's index can be a fifth from the others'.", "check_against_measurements": {"summary": "Against measurements on chalcogenide films and glasses, this method's mean error, and its root-mean-square error in a change, were: density 3% low and 4% (32 cases, and 1 with no value); Young's modulus 14% low and 20% (32 cases); index 7% high and 11% (18 cases); dielectric constant κ 4% high and 24% (8 cases, and 2 with no value); Tauc gap 22% low and 29% (27 cases). Over amorphous materials of all sorts, they were 1% high and 2% for 50 bond lengths, and 1% high and 13% for 53 coordination numbers. Between like materials the Tauc gap did no better than predicting no change. There were too few cases to judge dielectric constant κ. No formation energy or thermal conductivity was compared.", "properties": {"density": {"bar": "met", "least_change_taken_as_resolved": "10%"}, "Young's modulus": {"bar": "missed, with an error in a change of 20%, against a bar of 13% and 44% for predicting no change", "least_change_taken_as_resolved": "22%"}, "refractive index": {"bar": "missed, with an error in a change of 11%, against a bar of 3.5% and 22% for predicting no change", "least_change_taken_as_resolved": "13%"}, "mean bond length": {"bar": "missed, with an error in a change of 2.7% among films, against a bar of 2% and 22% for predicting no change", "least_change_taken_as_resolved": "4%"}, "mean coordination number": {"bar": "missed, with an error in a change of 13% (15% among films), against a bar of 10% and 69% for predicting no change", "least_change_taken_as_resolved": "17%"}}, "failed": {"Tauc gap, between like materials": "an error in a change of 29%, against a bar of 9% and 24% for predicting no change"}}, "atoms_in_the_cell": {"Ge": 48, "S": 37, "Se": 15}, "density_g_per_cm3": 3.927, "youngs_modulus_gpa": 34.516, "mean_coordination": 2.92, "mean_bond_length_angstrom": 2.378, "formation_energy_ev_per_atom": -0.172, "bulk_modulus_gpa": 23.938, "shear_modulus_gpa": 13.7, "failures": [], "structure_from_the_learned_potential": {"cubic_cell_side_angstrom": 13.554, "positions_angstrom": {"Ge": [[8.464, 0.534, 11.08], [8.388, 11.644, 11.384], [10.884, 2.391, 7.735], [4.319, 10.689, 3.757], [5.614, 3.343, 4.654], [0.98, 1.09, 2.719], [1.625, 5.167, 6.044], [7.444, 7.23, 1.43], [10.674, 10.635, 11.546], [6.94, 12.978, 4.151], [10.903, 2.961, 2.05], [7.769, 13.508, 0.911], [0.672, 1.833, 6.459], [3.388, 1.648, 0.091], [9.819, 0.63, 2.119], [10.733, 4.171, 13.332], [11.05, 9.889, 1.654], [6.096, 10.972, 10.651], [1.033, 8.744, 7.841], [4.225, 8.144, 6.715], [5.418, 11.648, 8.272], [0.265, 12.493, 8.03], [6.656, 7.565, 9.024], [10.176, 6.317, 8.746], [3.06, 5.782, 9.38], [7.275, 0.891, 8.974], [12.994, 4.074, 8.804], [11.776, 4.877, 3.693], [11.339, 12.379, 1.396], [11.8, 12.62, 12.552], [4.276, 8.539, 12.499], [8.9, 5.693, 12.35], [0.307, 10.6, 10.732], [11.178, 8.54, 12.954], [4.961, 0.505, 12.016], [8.869, 9.24, 6.696], [10.811, 1.023, 11.376], [13.512, 7.564, 9.96], [0.622, 6.877, 2.806], [8.337, 4.865, 5.086], [4.285, 8.281, 2.621], [1.265, 11.38, 5.13], [9.768, 7.836, 4.08], [3.927, 4.991, 1.176], [0.998, 11.014, 2.569], [8.095, 1.915, 6.819], [4.799, 6.061, 12.6], [0.528, 3.855, 0.384]], "S": [[5.958, 13.359, 2.177], [13.292, 5.593, 7.085], [10.435, 4.534, 5.564], [8.329, 11.502, 0.134], [7.048, 1.354, 12.778], [11.568, 3.115, 11.509], [12.105, 1.375, 6.002], [8.907, 8.385, 8.89], [7.65, 12.371, 8.119], [10.352, 6.337, 2.562], [0.645, 8.705, 11.828], [7.594, 3.661, 3.388], [5.729, 8.856, 0.858], [12.98, 12.844, 2.957], [9.158, 9.616, 2.9], [3.195, 7.993, 9.003], [12.606, 5.482, 0.074], [2.331, 0.021, 1.123], [11.497, 6.822, 10.618], [6.88, 5.305, 13.446], [1.763, 10.76, 9.036], [1.831, 4.58, 2.05], [6.248, 8.743, 11.112], [3.22, 10.259, 5.842], [1.982, 6.93, 4.753], [8.885, 7.871, 12.95], [6.449, 10.911, 4.724], [4.665, 4.891, 10.677], [6.007, 9.401, 7.6], [1.046, 2.435, 8.546], [1.522, 3.241, 4.923], [1.042, 5.49, 10.365], [11.903, 10.454, 9.642], [4.966, 6.083, 2.862], [7.068, 4.066, 6.769], [12.909, 2.056, 1.131], [13.078, 10.957, 6.427]], "Se": [[9.271, 13.418, 4.297], [4.949, 1.129, 9.737], [12.811, 9.363, 3.221], [8.444, 5.109, 10.15], [4.842, 2.825, 1.583], [1.976, 3.006, 12.279], [11.04, 8.196, 5.989], [7.63, 7.194, 5.058], [4.709, 11.782, 12.483], [5.938, 0.977, 5.7], [2.133, 13.447, 6.321], [11.005, 0.347, 9.105], [3.582, 4.717, 7.359], [0.56, 12.511, 12.04], [2.271, 8.162, 1.361]]}}, "structure_relaxed_by_dft": {"cubic_cell_side_angstrom": 13.53, "positions_angstrom": {"Ge": [[8.514, 0.499, 11.07], [8.424, 11.573, 11.312], [10.852, 2.511, 7.856], [4.283, 10.661, 3.825], [5.581, 3.385, 4.754], [0.996, 1.105, 2.726], [1.672, 5.192, 5.96], [7.366, 7.165, 1.472], [10.699, 10.555, 11.61], [6.904, 12.984, 4.154], [10.871, 2.949, 2.037], [7.746, 13.437, 0.897], [0.747, 1.863, 6.421], [3.412, 1.628, 0.107], [9.755, 0.642, 2.109], [10.685, 4.178, 13.308], [10.976, 9.905, 1.675], [6.112, 10.967, 10.554], [0.994, 8.655, 7.801], [4.197, 8.147, 6.639], [5.456, 11.685, 8.167], [0.353, 12.455, 8.075], [6.57, 7.531, 9.004], [10.059, 6.214, 8.668], [3.019, 5.716, 9.321], [7.37, 0.9, 8.943], [13.082, 4.016, 8.7], [11.74, 4.852, 3.665], [11.307, 12.388, 1.437], [11.808, 12.572, 12.576], [4.225, 8.546, 12.491], [8.846, 5.713, 12.308], [0.342, 10.48, 10.719], [11.188, 8.456, 13.057], [4.965, 0.529, 11.979], [8.795, 9.203, 6.726], [10.866, 1.005, 11.36], [13.394, 7.466, 9.894], [0.518, 6.988, 2.791], [8.297, 4.898, 5.11], [4.286, 8.294, 2.657], [1.182, 11.338, 5.104], [9.747, 7.849, 4.069], [3.879, 4.982, 1.148], [0.997, 11.01, 2.514], [8.103, 1.929, 6.743], [4.748, 6.069, 12.542], [0.526, 3.838, 0.377]], "S": [[5.928, 13.287, 2.164], [13.326, 5.619, 7.038], [10.402, 4.534, 5.534], [8.253, 11.433, 0.091], [7.093, 1.342, 12.749], [11.528, 3.128, 11.474], [12.104, 1.685, 6.007], [8.838, 8.323, 8.903], [7.736, 12.336, 8.09], [10.409, 6.418, 2.516], [0.658, 8.539, 11.765], [7.555, 3.673, 3.427], [5.707, 8.853, 0.865], [12.937, 12.849, 2.997], [9.097, 9.659, 2.955], [3.126, 7.925, 8.991], [12.592, 5.468, 0.015], [2.348, 13.522, 1.13], [11.395, 6.682, 10.556], [6.827, 5.322, 13.428], [1.813, 10.664, 9.025], [1.805, 4.63, 2.029], [6.18, 8.727, 11.065], [3.181, 10.259, 5.901], [1.97, 6.999, 4.715], [8.859, 7.873, 12.967], [6.4, 10.923, 4.769], [4.603, 4.841, 10.643], [5.973, 9.38, 7.581], [1.235, 2.451, 8.486], [1.589, 3.254, 4.848], [0.962, 5.352, 10.279], [11.897, 10.397, 9.656], [4.944, 6.07, 2.835], [7.033, 4.098, 6.815], [12.896, 2.039, 1.132], [12.998, 10.989, 6.465]], "Se": [[9.24, 13.356, 4.311], [5.041, 1.133, 9.679], [12.785, 9.414, 3.285], [8.364, 5.013, 10.139], [4.848, 2.835, 1.573], [2.022, 3.007, 12.264], [11.008, 8.17, 5.994], [7.59, 7.212, 5.036], [4.726, 11.774, 12.428], [5.867, 0.974, 5.714], [2.135, 13.413, 6.258], [11.26, 0.424, 9.086], [3.638, 4.751, 7.275], [0.625, 12.292, 12.178], [2.24, 8.267, 1.415]]}}, "run_times": ["melt and quench on a learned NEP in LAMMPS, and an anneal on PET-MAD-S 1.6, 6 runs (100 atoms): 800 to 1,559 s each on 4 vCPUs (AMD EPYC, Intel Xeon).", "r²SCAN+rVV10 relaxation in VASP, 6 runs (100 atoms): 234 to 1,192 s each on 16 vCPUs (AMD EPYC, Intel Xeon).", "r²SCAN response to a field in VASP, 4 runs (100 atoms): 1,497 to 2,212 s each on 16 vCPUs (AMD EPYC, Intel Xeon).", "r²SCAN+rVV10 force constants in VASP, 4 runs (100 atoms): 414 to 851 s each on 16 vCPUs (AMD EPYC, Intel Xeon).", "r²SCAN+rVV10 elastic constants in VASP, 6 runs (100 atoms): 574 to 1,277 s each on 16 vCPUs (AMD EPYC, Intel Xeon).", "HSE06 levels in VASP, 4 runs (100 atoms): 125 to 356 s each on 16 vCPUs (AMD EPYC, Intel Xeon).", "r²SCAN optical spectrum in VASP, 4 runs (100 atoms): 404 to 460 s each on 16 vCPUs (AMD EPYC, Intel Xeon)."]}